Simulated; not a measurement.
{"formula": "Na8Si7O18", "space_group": "R-3m", "property": "orbital make-up of the electronic states", "method": {"name": "r²SCAN, with Löwdin's projections of the states", "program": "our DFT code", "known_error": "In our tests on 61 crystals, our DFT code and VASP agreed within 0.05 eV on a centre and 1 point on a share nine times in ten, but another choice of orbitals often changes a share by 10 to 60% of itself, and typically moves a centre by 0.1 eV, or by 0.3 for an early metal's d and 0.7 for a metal's p."}, "notes": ["Our DFT code projects the states on free atoms' orbitals, made orthogonal by Löwdin's method, and our own script averages over energy, so counts and shares are approximate.", "A shell's centre is the mean energy of the middle 80% of its filled states, over all its element's atoms, and its marks are the means around their 10% and 90% points. Its count includes its share of the bonds, so a formally empty shell has one too.", "What a shell has below the lowest energy that is counted, as in the 2s bands of N, O and F, is left out, so its count can be short.", "Energies are from the valence-band top, and states are counted down to −12 eV. A shell may have gaps between its marks, so its centre is a mean and needn't be a level. Weight in a distant band can pull a mark far out, and the centre too.", "The shares of the highest filled and the lowest empty state are means over any states that are degenerate with them. Those within 0.3 eV can differ, since a flatter band nearby can outweigh that state.", "The remaining notes are on the crystal's structure and ground state.", "The measured crystal that matches it was made under high pressure, and may be only metastable at normal pressure.", "The gap in r²SCAN is typically 20 to 30% too narrow, by our tests."], "caution": "Some of these results are doubtful; see the notes after them.", "structure": {"cell": {"a": 9.896, "c": 12.995}, "sites": [["Na", "6c", 0, 0, 0.2349], ["Na", "9d", 0.5, 0, 0.5], ["Na", "9e", 0.5, 0, 0], ["Si", "3a", 0, 0, 0], ["Si", "18h", 0.1557, 0.8443, 0.5724], ["O", "18g", 0.2655, 0, 0.5], ["O", "18h", 0.0834, 0.9166, 0.0854], ["O", "18h", 0.1105, 0.8895, 0.6775]], "relaxed_in": "r²SCAN", "starting_structure": "a measured one from the Crystallography Open Database"}, "values": {"filled_shells": {"Si 3p": {"electrons_per_atom": 1.0, "centre_eV": -4.6, "lower_mark_eV": -7.5, "upper_mark_eV": -1.5}, "O 2p": {"electrons_per_atom": 5.2, "centre_eV": -2.5, "lower_mark_eV": -6.4, "upper_mark_eV": -0.4}}, "shares_within_0.3_eV_of_the_valence_band_top_percent": {"O 2p": 97, "Si 3p": 1, "the rest": 2}, "shares_within_0.3_eV_of_the_conduction_band_bottom_percent": {"O 2p": 3, "Si 3p": 1, "the rest": 96}, "shares_of_the_highest_filled_state_percent": {"O 2p": 98, "the rest": 1}, "shares_of_the_lowest_empty_state_percent": {"O 2p": 1, "Si 3p": 1, "the rest": 99}}, "ground_state": {"method": "r²SCAN", "program": "our DFT code", "energy_above_hull_meV_per_atom": 30, "magnetic_order": "none"}, "notes_on_the_results": {"notes": ["The rest of the states lies in shells that aren't named, such as most elements' outer s, or in no orbital, as between the atoms. At the conduction-band bottom it is so large that the named shells are a poor description. Most metals' empty p shells aren't projected on, so their neighbours' counts and shares take in part of that weight."]}, "run_times": {"this_property": ["Our DFT code, r²SCAN single point with density of states (33 atoms, 4×4×4 k-mesh, 8×8×8 k-mesh for the density of states): 35 s on 16 vCPUs (AMD EPYC)."]}}